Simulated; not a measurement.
{"formula": "Tl2ZnNp3O12", "space_group": "P-1", "property": "Mössbauer parameters", "of": {"nucleus": "237Np"}, "method": {"name": "r²SCAN", "program": "dft", "known_error": "In our tests its isomer shifts missed 6 measured ones by 6 mm/s on average, of a range of 92."}, "notes": ["The parameters are for atoms at rest. They are calculated with harder PAW data than usual. Velocities are for the γ ray of 59.54 keV. They are calculated without the U, on the structure and in the magnetic order that r²SCAN+U gave. The coupling is eQVzz, for the ground level's tabulated quadrupole moment Q of +3886 mb (Stone, IAEA, INDC(NDS)-0833, 2021). A site's number counts its element's sites in the structure's order.", "The isomer shift is against NpAl₂, from the density at the nucleus by a straight line that is fitted to the measured shifts of 6 sites. So few sites, of which only one is in a metal, make the known error itself unsure. The one of Np(VI) was missed by 16 mm/s when it was left out of the fit. We haven't compared this nucleus's calculated couplings with measured ones.", "Spin–orbit coupling is left out, which can move the gradients at and beside Tl and Np. In our tests it moved some heavy elements' by next to nothing, and Bi's in Bi₂Se₃ by over half.", "The gradients are those of the magnetic state, whose order, uneven filling of the orbitals or slight distortion can give a site a gradient or an asymmetry that the structure's symmetry forbids.", "The remaining notes are on the crystal's structure and ground state.", "The ground state's moments on neptunium are the spins alone, without the orbital moments that spin–orbit coupling brings. The real moments on neptunium, and their order, may be quite different, or they may vanish.", "With spin–orbit coupling a gap in r²SCAN+U is usually too narrow, so it needn't be nearer the real one than the gap without.", "r²SCAN+U can choose the wrong magnetic order, or give one to a crystal that really has none.", "With a U, an order of the f orbitals can distort a crystal far more than it really does."], "caution": "The crystal's structure or ground state is in some doubt; see the notes after the results.", "values": {"sites": {"Np1": {"isomer_shift_mm_per_s": -78, "quadrupole_coupling_mm_per_s": null}, "Np2": {"isomer_shift_mm_per_s": -80, "quadrupole_coupling_mm_per_s": null}, "Np3": {"isomer_shift_mm_per_s": -57, "quadrupole_coupling_mm_per_s": null}}, "mean_isomer_shift_mm_per_s": -71}, "structure": {"cell": {"a": 7.383, "b": 7.407, "c": 7.484, "alpha": 64.69, "beta": 64.68, "gamma": 64.88}, "sites": [["Tl", "2i", 0.4879, 0.6661, 0.7044], ["Zn", "1a", 0, 0, 0], ["Np", "1b", 0, 0, 0.5], ["Np", "1c", 0, 0.5, 0], ["Np", "1d", 0.5, 0, 0], ["O", "2i", 0.0576, 0.0592, 0.6828], ["O", "2i", 0.0692, 0.6828, 0.0534], ["O", "2i", 0.074, 0.6631, 0.705], ["O", "2i", 0.2981, 0.9372, 0.3424], ["O", "2i", 0.3109, 0.9472, 0.9315], ["O", "2i", 0.336, 0.3104, 0.9445]], "relaxed_in": "r²SCAN+U (U = 1 eV on Np)", "starting_structure": "a calculated one from the Alexandria database"}, "ground_state": {"method": "r²SCAN+U", "program": "dft", "energy_above_hull_meV_per_atom": 99, "magnetic_order": "ferromagnetic", "kind_of_order_is_decided_in_this_method": false}, "notes_on_the_results": {"notes": ["At Np1 the calculation gives a quadrupole coupling eQVzz of +126.98 mm/s, from Vzz = +64.9 towards a neighbouring O and η = 0.76, with Vzz in 10²¹ V/m².", "At Np2 the calculation gives a quadrupole coupling eQVzz of +122.38 mm/s, from Vzz = +62.5 towards a neighbouring O and η = 0.76, with Vzz in 10²¹ V/m².", "At Np3 the calculation gives a quadrupole coupling eQVzz of +63.28 mm/s, from Vzz = +32.3 towards a neighbouring O and η = 0.70, with Vzz in 10²¹ V/m².", "No quadrupole coupling is given as a value, since the f shell may be partly filled, and this calculation can't be relied on for which of its orbitals are filled.", "No hyperfine field is given, since at Np it usually comes mostly from the 5f electrons' orbital moment, which needs spin–orbit coupling.", "The remaining notes are on the crystal's structure and ground state.", "The crystal's relaxation moved far from the starting structure.", "The crystal's relaxation began in space group R-3m with 18 atoms in the primitive cell, and didn't keep that symmetry.", "The magnetic order is undecided, since the lowest states are too close to rank with confidence. The spins lie 7.4 Å or more apart and hardly couple, so they would be paramagnetic at all but the lowest temperatures.", "The electrons with a U may settle in several states, and this is the lowest that a search found in this cell."]}, "run_times": {"this_property": ["r²SCAN single point, 2 runs (18 atoms, spin-polarised): 42 s (3×3×3 k-mesh) and 68 s (5×5×5 k-mesh) on 16 vCPUs (Intel Xeon).", "r²SCAN single point with electric field gradients (18 atoms, 5×5×5 k-mesh, spin-polarised, 800 eV cutoff): 2.5 min on 16 vCPUs (Intel Xeon).", "Together these used 69 vCPU-minutes."]}}